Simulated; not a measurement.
{"formula": "YBiGeO5", "space_group": "Pbca", "property": "band gap", "method": {"name": "HSE06, without phonons or spin–orbit coupling, but for the values that name the coupling", "program": "dft", "known_error": "In our tests on 56 compounds of Tl, Pb or Bi, HSE06 without spin–orbit coupling missed the measured gap by 0.5 eV on average, and was usually too wide."}, "notes": ["HSE06's band edges were sought on its k-mesh, at points where the ground state's bands lie at or near their edges, and where its own levels pointed to a narrower gap. So a place that symmetry doesn't fix is usually taken from those bands, and is only rough.", "The change that spin–orbit coupling makes to the gap is from HSE06 made self-consistent with it.", "HSE06's band edges weren't searched for again with the coupling, so its gap with that may really be narrower.", "In our tests on 16 gaps under 4 eV, HSE06 with the coupling was 0.2 eV narrower than measured on average, and it can be 1 eV narrower in an ionic crystal.", "Coordinates of k are in the reciprocal axes of the conventional cell."], "caution": "The crystal's structure or ground state is in some doubt; see the notes after the results.", "values": {"band_gap_eV": 4.85, "gap_type": "indirect", "valence_top_at": "near k = (0.27, 0, 0)", "conduction_bottom_at": "Γ", "least_direct_gap_eV": 4.9, "least_direct_gap_at": "Γ", "band_gap_with_spin_orbit_eV": 4.52, "least_direct_gap_with_spin_orbit_eV": 4.57}, "structure": {"cell": {"a": 5.351, "b": 15.274, "c": 11.066}, "sites": [["Y", "8c", 0.01, 0.0531, 0.141], ["Bi", "8c", 0.0441, 0.7375, 0.1475], ["Ge", "8c", 0.0076, 0.0967, 0.5962], ["O", "8c", 0.0621, 0.1984, 0.6693], ["O", "8c", 0.1415, 0.5216, 0.81], ["O", "8c", 0.1869, 0.6251, 0.0267], ["O", "8c", 0.1982, 0.5631, 0.542], ["O", "8c", 0.2489, 0.1519, 0.2644]], "relaxed_in": "r²SCAN", "starting_structure": "a calculated one from the Materials Project"}, "ground_state": {"method": "r²SCAN", "program": "dft", "energy_above_hull_meV_per_atom": 0, "band_gap_eV": 4.06, "band_gap_with_spin_orbit_eV": 3.74, "magnetic_order": "none"}, "notes_on_the_results": {"notes": ["The remaining notes are on the crystal's structure and ground state.", "The ground state's band edges weren't searched for again with spin–orbit coupling, so its gap with that may be too wide."]}, "run_times": {"this_property": ["HSE06 single point with band energies, 2 runs (64 atoms, 6 k-points): 27 s (bands at 1 k-point) and 2.2 min (bands at 9 k-points) on 32 vCPUs.", "HSE06+SOC single point with band energies (64 atoms, 6 k-points, bands at 1 k-point): 5.7 min on 32 vCPUs (Intel Xeon).", "Together these used 4.5 vCPU-hours."]}}